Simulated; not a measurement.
{"formula": "Ti2TaC2", "space_group": "C2/c", "property": "electric field gradients and quadrupole couplings", "method": {"name": "r²SCAN", "program": "dft", "known_error": "In our tests on 74 crystals, 83 quadrupole couplings of various elements lay typically 10% from the measured ones, and within 25% four times in five, though small ones can be far off."}, "notes": ["The gradients are for atoms at rest. Vzz is the tensor's principal value of largest size. A coupling is the size of eQVzz/h, for the isotope's tabulated quadrupole moment Q (Stone, IAEA, INDC(NDS)-0833, 2021). A site's number counts its element's sites in the structure's order.", "Spin–orbit coupling is left out, which can move the gradients at and beside Ta. In our tests it moved some heavy elements' by next to nothing, and Bi's in Bi₂Se₃ by over half."], "caution": "Some of these results are doubtful; see the notes after them.", "values": {"sites": {"Ti1": {"Vzz_1e21_V_per_m2": -3.66, "asymmetry": 0.56, "Vzz_axis": "towards a neighbouring C", "isotope": "49Ti", "quadrupole_coupling_size_MHz": 21.8, "highest_NQR_line_MHz": 4.52}, "Ti2": {"Vzz_1e21_V_per_m2": 7.86, "asymmetry": 0.02, "Vzz_axis": "at 90° to its shortest bond (to C)", "isotope": "49Ti", "quadrupole_coupling_size_MHz": 46.9, "highest_NQR_line_MHz": 10.1}, "Ta": {"Vzz_1e21_V_per_m2": -24.7, "asymmetry": 0.44, "isotope": "181Ta", "quadrupole_coupling_size_MHz": 1893, "highest_NQR_line_MHz": 397}, "C": {"Vzz_1e21_V_per_m2": 0.4, "asymmetry": 0.38}}}, "structure": {"cell": {"a": 5.321, "b": 9.258, "c": 5.337, "beta": 108.61}, "sites": [["Ti", "4e", 0, 0.0693, 0.25], ["Ti", "4e", 0, 0.7522, 0.25], ["Ta", "4e", 0, 0.4308, 0.25], ["C", "8f", 0.2484, 0.0855, 0.0015]], "relaxed_in": "r²SCAN", "starting_structure": "a calculated one from the Alexandria database"}, "ground_state": {"method": "r²SCAN", "program": "dft", "energy_above_hull_meV_per_atom": 71, "magnetic_order": "none"}, "notes_on_the_results": {"notes": ["At Ta and C, a coarser mesh of k-points may change the gradient by up to a quarter, or by 0.04 × 10²¹ V/m² where it is small."]}, "run_times": {"this_property": ["r²SCAN single point with electric field gradients, 2 runs (10 atoms): 11 s (1,470 k-points) and 29 s (3,159 k-points) on 16 vCPUs (AMD EPYC)."]}}